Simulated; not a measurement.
{"material": "amorphous SiO₂/largely crystalline HfO₂ with an oxide layer of Ta", "family": "dipole layers between amorphous silica and largely crystalline hafnia", "design": {"dopant": "Ta", "codopant": null, "share": 50}, "added_cations_1e14_per_cm2": {"Ta": 7.26}, "method": "Learned potentials made this structure. NEP89 quenched the two films, and PET-MAD relaxed them, and then, with every mass set to 25 u, melted the middle of the stack at 5000 K, held it at 3200 K for 4.5 ps, cooled it to 1400 K in 9 ps and then to 100 K, and relaxed it. r²SCAN at 500 eV (PAW, Γ point, dipole correction) then relaxed it for up to 12 steps, towards 0.12 eV/Å. Atoms tagged 0 stayed where the potentials put them, and those tagged 2 moved as one body. The undoped stacks' and crystalline oxides' values were calculated beforehand in the DFT code, with the same PAW files. A threshold shift is the vacuum step of a blank, which is the same stack with a layer of HfO₂, less this stack's.", "check_against_measurements": "This method missed its check: for six elements, differences between mean shifts were 0.32 V off, where 0.25 was allowed and predicting no change gives 0.44. That supports a large change's direction, and not its size. The other quantities are unchecked.", "limits": "There is no silicon channel, gate metal or fixed charge, and the layer was put at the interface by hand. The potentials have no explicit long-range electrostatics. PET-MAD's energies favour large dipoles more than r²SCAN's do, so it probably exaggerates differences between layers. The slab's free faces can set its gap. The melt's height is fixed by an assumed volume for each oxide, which the added thickness mostly repeats.", "note": "This is one small glass. Its step scatters from glass to glass by 0.6 to 1.2 V, depending on the layer, so only the mean of many is a prediction. A state's shares are as the DFT code divides it among the atoms, and another division would give other shares.", "zero_of_the_shifts": "The blank only adds HfO₂ to HfO₂, which should shift nothing, yet its vacuum step lies 0.26 ± 0.05 V from that of the stack with no layer, for an unknown cause. So the zero of these shifts is unsure by about that much, and those from the blank were mostly more negative than the measured ones. This layer's mean shift is negative from the blank and positive from the stack with no layer, so the calculation doesn't show which way it moves a threshold.", "threshold_shift_of_all_cells_V": {"mean": -0.119, "standard_error": 0.067, "cells": 127, "mean_from_the_stack_with_no_layer": 0.142}, "r2SCAN": {"vacuum_step_hafnia_less_silica_eV": -0.918, "slab_gap_eV": 3.675, "highest_filled_state_shares": {"O": 0.95, "Si": 0.0, "Hf": 0.05, "Ta": 0.0}, "lowest_empty_state_shares": {"O": 0.35, "Si": 0.01, "Hf": 0.02, "Ta": 0.62}, "threshold_shift_V": -0.923, "largest_force_left_eV_per_angstrom": 0.095, "dopants": {"Ta": {"effective_coordination_number": 4.93, "oxygen_bond_angstrom": 1.926, "share_of_its_oxygens_on_Si": 0.34, "share_of_its_oxygens_on_Hf": 0.44}}, "Si_O_Si_bridges": 41, "oxygens_on_one_Si": 14, "O_O_bonds": 0}, "structure_from_the_learned_potentials": {"cell_angstrom": [10.5, 10.5, 30.0], "elements": "O Si O Si O O Si Si O Si O Si O O O O Si O O O O Si Si O O O Si O O O O O Si O O O O Si O O O O Si O O Si Si Si O O O Si O O Si O O O O O O Si Si O O O O O Si Si Si Si O Hf O O Hf O O O Hf Hf O O O Hf O Hf O Hf O O Hf O O O O Hf O O O O O Hf Hf O O Hf Hf O O Hf Hf O Hf O O Hf O O O O O O O O Hf O Hf O Hf O O O O O O Hf O O O Hf Hf Hf O O O O O O O O O O O O Ta Ta Ta O O Ta O Ta Ta O Ta Ta O O O O", "tags": "0011100001111100010101111001100101010111011010111111001101100000000000111122222221121211112122221211111121212222222221211112222111221212111121111111111111111111111111111111", "positions_angstrom": [[10.264, 2.8, 5.557], [2.263, 7.018, 7.102], [6.384, 10.062, 11.068], [6.03, 4.872, 11.232], [4.151, 8.975, 10.056], [3.798, 2.827, 8.347], [10.419, 5.594, 7.597], [8.931, 3.667, 6.066], [3.517, 6.931, 6.099], [7.698, 6.212, 15.189], [2.671, 1.378, 13.285], [4.177, 2.646, 9.952], [9.959, 4.998, 12.86], [4.48, 1.085, 10.173], [2.628, 7.058, 8.682], [5.298, 7.05, 7.923], [6.586, 6.3, 8.515], [8.612, 1.466, 12.312], [7.691, 7.498, 8.58], [8.932, 6.602, 10.924], [1.378, 5.684, 6.919], [5.244, 10.192, 9.914], [6.507, 8.518, 17.049], [9.004, 2.287, 9.886], [0.188, 0.441, 10.894], [4.754, 1.205, 6.405], [3.985, 2.627, 6.742], [5.132, 5.568, 12.434], [0.267, 2.851, 11.661], [5.816, 10.239, 8.376], [1.142, 0.468, 6.188], [7.418, 3.453, 17.87], [9.658, 3.0, 8.627], [1.812, 3.876, 13.35], [2.437, 2.69, 6.194], [2.337, 2.406, 17.046], [10.167, 6.987, 8.374], [8.64, 5.751, 12.314], [6.22, 5.931, 10.033], [4.164, 10.272, 21.11], [7.506, 3.908, 5.28], [1.542, 8.635, 10.634], [2.924, 2.888, 12.691], [3.308, 9.922, 7.498], [7.492, 4.649, 11.909], [5.055, 7.336, 6.335], [0.415, 9.628, 10.028], [9.052, 7.444, 9.504], [7.7, 9.991, 13.575], [7.172, 9.967, 17.128], [9.463, 8.934, 9.925], [6.392, 9.805, 12.695], [1.452, 8.335, 6.594], [1.031, 9.946, 8.594], [2.877, 7.947, 10.018], [3.019, 2.974, 11.073], [5.306, 8.948, 6.112], [5.422, 3.559, 10.49], [5.85, 8.246, 12.778], [5.923, 6.235, 5.47], [10.247, 4.506, 8.78], [1.723, 9.815, 7.172], [6.281, 4.722, 6.041], [6.855, 5.044, 7.53], [4.933, 3.802, 6.113], [8.547, 2.899, 7.449], [9.44, 5.187, 6.376], [0.447, 2.175, 8.042], [0.943, 2.064, 6.473], [4.836, 10.209, 7.07], [0.21, 3.589, 13.102], [9.734, 1.703, 11.205], [2.029, 8.853, 18.522], [0.51, 7.364, 17.984], [0.602, 6.336, 24.657], [0.597, 8.777, 24.718], [9.352, 2.39, 24.296], [2.348, 6.385, 22.698], [4.098, 6.334, 24.655], [2.349, 1.137, 22.714], [2.348, 7.631, 24.287], [2.592, 2.976, 20.851], [4.38, 3.338, 18.121], [9.348, 9.11, 22.905], [6.115, 8.076, 18.631], [5.851, 2.389, 24.296], [2.554, 1.414, 19.373], [5.884, 0.862, 20.603], [9.826, 8.92, 18.31], [2.409, 6.143, 20.394], [5.846, 6.389, 22.697], [5.743, 5.554, 19.188], [0.601, 4.972, 23.18], [2.349, 3.855, 22.899], [7.6, 8.778, 24.72], [0.599, 3.534, 24.715], [7.53, 10.224, 21.067], [9.349, 7.633, 24.288], [0.555, 10.013, 20.963], [2.163, 4.235, 19.333], [8.2, 7.676, 20.439], [4.97, 8.369, 16.464], [9.414, 6.151, 18.429], [9.452, 5.916, 20.481], [4.099, 10.224, 23.196], [9.027, 0.87, 19.244], [9.352, 6.385, 22.701], [9.316, 2.246, 20.677], [7.6, 10.225, 23.198], [5.851, 3.86, 22.901], [7.6, 1.092, 24.673], [2.35, 2.387, 24.296], [0.599, 10.224, 23.197], [9.353, 3.855, 22.897], [7.602, 4.972, 23.178], [0.602, 1.09, 24.673], [4.097, 8.776, 24.716], [7.973, 1.322, 17.344], [4.1, 1.09, 24.672], [5.96, 1.447, 18.552], [4.015, 7.533, 20.227], [7.226, 2.495, 20.686], [4.086, 10.143, 18.501], [5.85, 9.114, 22.909], [7.603, 3.534, 24.711], [5.85, 1.141, 22.714], [5.848, 7.632, 24.287], [2.616, 6.42, 18.173], [3.959, 8.074, 18.201], [10.373, 10.057, 13.817], [4.099, 4.971, 23.179], [2.348, 9.11, 22.905], [7.516, 5.293, 21.058], [9.35, 1.136, 22.715], [0.605, 7.269, 20.091], [7.597, 6.337, 24.651], [9.518, 0.281, 16.102], [2.418, 10.086, 20.073], [0.718, 5.097, 21.191], [0.397, 7.86, 15.986], [4.098, 3.533, 24.712], [6.022, 3.624, 19.392], [9.276, 9.414, 20.094], [6.252, 6.908, 20.458], [3.651, 4.641, 15.98], [7.429, 7.497, 16.137], [9.684, 2.566, 17.185], [5.248, 0.217, 13.428], [3.286, 9.016, 13.41], [4.319, 3.296, 13.456], [4.361, 1.039, 15.966], [3.599, 6.489, 14.232], [10.063, 2.565, 14.17], [4.614, 2.473, 20.624], [0.702, 4.841, 17.066], [3.25, 6.914, 11.212], [9.21, 4.28, 17.559], [4.138, 7.49, 12.757], [2.42, 4.216, 17.432], [6.287, 5.344, 15.027], [8.136, 6.579, 13.644], [0.383, 9.648, 15.51], [3.76, 4.845, 21.143], [3.61, 0.206, 14.385], [3.983, 1.461, 17.792], [9.393, 3.965, 19.591], [4.606, 4.9, 14.435], [8.838, 0.987, 14.195], [0.71, 2.397, 21.072], [2.176, 10.17, 15.612], [7.596, 1.736, 15.348], [8.674, 5.173, 15.928]]}, "structure_after_r2SCAN": {"cell_angstrom": [10.5, 10.5, 30.0], "elements": "O Si O Si O O Si Si O Si O Si O O O O Si O O O O Si Si O O O Si O O O O O Si O O O O Si O O O O Si O O Si Si Si O O O Si O O Si O O O O O O Si Si O O O O O Si Si Si Si O Hf O O Hf O O O Hf Hf O O O Hf O Hf O Hf O O Hf O O O O Hf O O O O O Hf Hf O O Hf Hf O O Hf Hf O Hf O O Hf O O O O O O O O Hf O Hf O Hf O O O O O O Hf O O O Hf Hf Hf O O O O O O O O O O O O Ta Ta Ta O O Ta O Ta Ta O Ta Ta O O O O", "tags": "0011100001111100010101111001100101010111011010111111001101100000000000111122222221121211112122221211111121212222222221211112222111221212111121111111111111111111111111111111", "positions_angstrom": [[10.264, 2.8, 5.557], [2.263, 7.018, 7.102], [6.426, 9.954, 10.992], [6.133, 4.736, 11.135], [4.159, 8.922, 10.054], [3.798, 2.827, 8.347], [10.419, 5.594, 7.597], [8.931, 3.667, 6.066], [3.517, 6.931, 6.099], [7.861, 5.954, 15.002], [2.648, 1.197, 13.104], [4.204, 2.584, 9.921], [10.043, 4.877, 12.797], [4.472, 1.021, 10.17], [2.628, 7.058, 8.682], [5.298, 7.05, 7.923], [6.586, 6.3, 8.515], [8.672, 1.279, 12.223], [7.691, 7.498, 8.58], [8.999, 6.513, 10.846], [1.378, 5.684, 6.919], [5.247, 10.138, 9.904], [6.735, 8.204, 16.84], [9.009, 2.223, 9.847], [0.282, 0.402, 10.878], [4.754, 1.205, 6.405], [3.985, 2.627, 6.742], [5.227, 5.38, 12.343], [0.291, 2.801, 11.56], [5.816, 10.239, 8.376], [1.142, 0.468, 6.188], [7.52, 3.215, 17.632], [9.658, 3.0, 8.627], [1.871, 3.708, 13.315], [2.437, 2.69, 6.194], [2.464, 2.011, 16.768], [10.167, 6.987, 8.374], [8.741, 5.61, 12.193], [6.243, 5.883, 10.014], [4.369, 9.797, 20.753], [7.506, 3.908, 5.28], [1.559, 8.57, 10.637], [2.956, 2.727, 12.605], [3.308, 9.922, 7.498], [7.616, 4.494, 11.748], [5.055, 7.336, 6.335], [0.449, 9.577, 10.03], [9.059, 7.435, 9.491], [7.726, 9.801, 13.461], [7.362, 9.653, 16.986], [9.483, 8.908, 9.946], [6.401, 9.645, 12.606], [1.452, 8.335, 6.594], [1.031, 9.946, 8.594], [2.897, 7.892, 10.036], [3.037, 2.946, 10.999], [5.306, 8.948, 6.112], [5.504, 3.445, 10.398], [5.876, 8.078, 12.662], [5.923, 6.235, 5.47], [10.247, 4.506, 8.78], [1.723, 9.815, 7.172], [6.281, 4.722, 6.041], [6.855, 5.044, 7.53], [4.933, 3.802, 6.113], [8.547, 2.899, 7.449], [9.44, 5.187, 6.376], [0.447, 2.175, 8.042], [0.943, 2.064, 6.473], [4.836, 10.209, 7.07], [0.268, 3.449, 13.042], [9.775, 1.628, 11.141], [2.312, 8.375, 18.085], [0.828, 6.79, 17.527], [0.799, 5.856, 24.261], [0.794, 8.297, 24.323], [9.549, 1.909, 23.9], [2.545, 5.905, 22.302], [4.294, 5.854, 24.259], [2.546, 0.657, 22.318], [2.545, 7.151, 23.891], [2.736, 2.48, 20.492], [4.474, 2.977, 17.896], [9.545, 8.63, 22.509], [6.327, 7.757, 18.405], [6.048, 1.909, 23.9], [2.653, 0.9, 19.047], [6.076, 0.38, 20.195], [10.228, 8.615, 17.696], [2.614, 5.684, 20.06], [6.042, 5.909, 22.302], [5.87, 5.246, 18.845], [0.798, 4.492, 22.784], [2.546, 3.375, 22.503], [7.797, 8.298, 24.324], [0.796, 3.054, 24.319], [7.742, 9.776, 20.65], [9.546, 7.153, 23.893], [0.729, 9.514, 20.523], [2.251, 3.771, 19.028], [8.466, 7.303, 20.017], [5.241, 7.982, 16.192], [9.574, 5.83, 18.07], [9.667, 5.547, 20.114], [4.296, 9.744, 22.8], [9.239, 0.506, 18.902], [9.549, 5.905, 22.306], [9.472, 1.877, 20.353], [7.797, 9.745, 22.803], [6.048, 3.38, 22.505], [7.797, 0.612, 24.277], [2.547, 1.907, 23.901], [0.796, 9.744, 22.801], [9.55, 3.375, 22.501], [7.8, 4.492, 22.782], [0.8, 0.61, 24.277], [4.294, 8.296, 24.321], [8.073, 1.062, 17.093], [4.297, 0.61, 24.276], [6.112, 1.145, 18.212], [4.155, 7.146, 19.929], [7.375, 2.078, 20.328], [4.339, 9.733, 18.234], [6.047, 8.634, 22.513], [7.8, 3.054, 24.315], [6.047, 0.661, 22.318], [6.045, 7.152, 23.891], [2.882, 5.937, 17.86], [4.206, 7.595, 17.889], [10.374, 9.714, 13.872], [4.296, 4.491, 22.784], [2.545, 8.63, 22.51], [7.692, 4.889, 20.653], [9.547, 0.656, 22.32], [0.851, 6.83, 19.638], [7.794, 5.857, 24.255], [9.558, 0.088, 15.982], [2.644, 9.537, 19.712], [0.908, 4.685, 20.821], [0.706, 7.424, 15.61], [4.296, 3.052, 24.317], [6.093, 3.293, 19.179], [9.507, 9.037, 19.53], [6.479, 6.534, 20.133], [3.841, 4.267, 15.798], [7.734, 7.209, 16.007], [9.845, 2.307, 16.929], [5.202, 0.017, 13.277], [3.287, 8.764, 13.347], [4.402, 3.057, 13.296], [4.463, 0.661, 15.759], [3.737, 6.225, 14.183], [10.146, 2.353, 14.05], [4.734, 1.934, 20.26], [0.88, 4.623, 16.779], [3.277, 6.782, 11.157], [9.277, 3.976, 17.274], [4.198, 7.269, 12.708], [2.542, 3.808, 17.148], [6.435, 5.129, 14.907], [8.191, 6.444, 13.48], [0.402, 9.271, 15.595], [4.006, 4.349, 20.727], [3.544, -0.013, 14.216], [4.118, 1.075, 17.579], [9.576, 3.61, 19.291], [4.773, 4.644, 14.283], [8.966, 0.716, 14.076], [0.862, 1.941, 20.762], [2.136, 9.97, 15.485], [7.654, 1.494, 15.162], [8.856, 4.845, 15.59]]}, "run_times": ["melt and quench of 2 cells with the learned potential PET-MAD, 64 runs (172 atoms): 2,169 to 5,211 s each on 4 vCPUs (AMD EPYC, Intel Xeon).", "r²SCAN relaxation, 128 runs (172 atoms): 123 to 933 s each on 16 vCPUs (AMD EPYC, Intel Xeon).", "HSE06 single point, 4 runs (172 atoms): 501 to 856 s each on 16 vCPUs (AMD EPYC, Intel Xeon)."]}